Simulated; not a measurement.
{"material": "HfRu on AlGaSb₂(110)", "family": "metallic compounds on III–V and II–VI semiconductors", "design": {"semiconductor": "AlGaSb2", "face": "(110)", "contact": "HfRu"}, "name": "HfRu on AlGaSb₂(110)", "semiconductor": "AlGaSb2", "semiconductor_face": "(110)", "contact": "HfRu", "contact_structure": "relaxed from COD 1538250", "contact_space_group": "Pm-3m", "spin": "none, so any magnetic order is left out", "terminating_element": null, "segregated_element": null, "method": "Periodic cells of alternating semiconductor and contact, each with two interfaces and its own orientation of the contact, which takes the strain. The learned potential PET-MAD chose each cell's endings and arrangement. Our DFT code then relaxed all but the semiconductor's middle in r²SCAN (PAW, 480 eV). A barrier joins r²SCAN's Fermi level to the bulk's HSE06 band edges through the electrostatic potential in that middle, with spin–orbit coupling in the valence edge. It and the interface energy are means of the cell's two interfaces. The interface energy is against the bulk semiconductor and the strained contact, whose strain energy is the learned potential's, at the chemical potentials given, which are in the middle of any range that is left free, and against the pure element for any added atoms. That with no reservoir has each cell at the potentials that favour it least, of those that the two crystals allow with the difference between the two mixed elements held as given. A relaxation has settled once its forces are under 0.12 eV/Å and the next step promises under 0.03 eV, or once they are under 0.35 eV/Å and two steps have gained under 0.03 eV.", "check_against_measurements": {"summary": "This method failed its comparison with measurements on such contacts. Against 47 published barriers of cleanly laid contacts on III–V crystals, nearly all pure metals and two on an antimony-covered face, it was 0.30 eV off (root mean square), and 0.19 eV too low on average. The difference between two contacts on one crystal was 0.22 eV off, which is worse than the 0.17 eV of predicting none, though the difference between two semiconductors under one metal did beat that. These compounds, the ordered alloys and interface energies are unchecked. So these values are this method's, and aren't known to be a real contact's.", "properties": {}}, "notes": ["with one cell, the barrier is that of the arrangement found, and another search could give a different one", "every interface is clean and at 0 K; the search lets the outer 3 to 4 Å of each crystal mix, which for a reactive metal can take up most or all of the contact, as that may be only 11 Å thick", "the search is short and can miss the lowest arrangement, and the barriers have no image lowering or band bending", "the k-mesh is shifted to leave out the zone's centre, so states at a band's very edge aren't sampled; a negative barrier means that the Fermi level lies in the band, and its size is rough", "VASP supplied the band edges' small steps from the k-mesh to the true extrema, and the spin–orbit shift", "the two mixed elements' chemical potentials differ as the energies of formation of AlSb and GaSb do, or as nearly as the contact allows", "AlGaSb₂ is an ordered crystal, which stands for the alloy with equal parts", "a parent compound's calculated gap is 0.2 to 0.4 eV too narrow, so this crystal's is probably narrower than the real alloy's"], "caution": "Some of these results are doubtful; see the notes after them.", "electron_barrier_eV": 0.14, "hole_barrier_eV": 0.7, "hse06_band_gap_eV": 0.85, "interface_energy_J_per_m2": 0.7, "interface_energy_with_no_reservoir_J_per_m2": 1.15, "values_are": "means over the cells", "cells_without_a_result": 0, "barrier_standard_error_eV": 0.14, "barrier_standard_error_is": "from the 0.14 eV by which such a contact's cells usually scatter", "chemical_potentials_against_the_elements_eV": {"Al": -0.3, "Ga": -0.23, "Sb": -0.23, "Hf": -0.86, "Ru": -0.86}, "cells": [{"contact_face": "(100)", "contact_strains_percent": [1.2, -4.8], "area_angstrom2": 80.4, "formula": "Al22Ga18Hf35Ru40Sb39", "electron_barrier_eV": 0.14, "hole_barrier_eV": 0.7, "interface_energy_J_per_m2": 0.7, "k_mesh": [4, 2, 1], "largest_force_eV_per_angstrom": 0.087, "relaxation_settled": true, "thickest_mixed_layer_angstrom": 0.5, "contact_atoms": 75, "contact_atoms_over_3.6_angstrom_from_the_semiconductors": 43, "structure_from_the_learned_potential": {"lattice_angstrom": [[0.0, 6.152, 0.0], [-13.075, 0.0, 0.0], [-0.032, -0.071, 42.918]], "species": ["Ru", "Ru", "Ru", "Ru", "Ru", "Ru", "Ru", "Ru", "Hf", "Hf", "Hf", "Hf", "Hf", "Hf", "Hf", "Hf", "Ru", "Ru", "Ru", "Ru", "Ru", "Ru", "Ru", "Ru", "Al", "Al", "Al", "Sb", "Sb", "Hf", "Sb", "Hf", "Sb", "Sb", "Sb", "Ga", "Ga", "Ga", "Al", "Sb", "Al", "Al", "Sb", "Sb", "Sb", "Sb", "Sb", "Ga", "Ga", "Ga", "Sb", "Al", "Sb", "Al", "Sb", "Al", "Ga", "Sb", "Ga", "Sb", "Ga", "Sb", "Sb", "Al", "Sb", "Al", "Sb", "Al", "Ga", "Sb", "Ga", "Sb", "Ga", "Sb", "Sb", "Al", "Sb", "Al", "Sb", "Al", "Ga", "Sb", "Ga", "Sb", "Ga", "Sb", "Sb", "Sb", "Al", "Al", "Sb", "Al", "Ga", "Ga", "Ga", "Sb", "Sb", "Sb", "Hf", "Sb", "Sb", "Sb", "Al", "Al", "Al", "Al", "Ru", "Ru", "Ru", "Ru", "Ru", "Ru", "Ru", "Ru", "Hf", "Hf", "Hf", "Hf", "Hf", "Hf", "Hf", "Hf", "Ru", "Ru", "Ru", "Ru", "Ru", "Ru", "Ru", "Ru", "Hf", "Hf", "Hf", "Hf", "Hf", "Hf", "Hf", "Hf", "Ru", "Ru", "Ru", "Ru", "Ru", "Ru", "Ru", "Ru", "Hf", "Hf", "Hf", "Hf", "Hf", "Hf", "Hf", "Hf"], "cartesian_positions_angstrom": [[-1.618, 3.577, -19.271], [-4.88, 0.508, -19.275], [-11.418, 3.577, -19.271], [-8.156, 0.508, -19.274], [-1.617, 0.499, -19.267], [-4.879, 3.586, -19.268], [-8.156, 3.586, -19.267], [-11.418, 0.499, -19.267], [-6.518, 2.057, -17.644], [-3.25, 2.046, -17.635], [-9.786, 2.046, -17.634], [0.019, 5.111, -17.63], [-9.78, 5.12, -17.625], [-3.256, 5.12, -17.625], [-6.518, 5.13, -17.624], [0.02, 2.034, -17.61], [-1.612, 3.571, -16.019], [-11.428, 3.571, -16.018], [-8.131, 0.515, -16.004], [-4.907, 0.516, -16.004], [-4.904, 3.607, -15.986], [-8.135, 3.606, -15.987], [-1.609, 0.468, -15.981], [-11.43, 0.467, -15.98], [-9.82, 2.049, -14.687], [-3.22, 2.049, -14.687], [-6.52, 2.132, -14.672], [-9.652, 5.095, -14.365], [-3.382, 5.096, -14.367], [-6.517, 5.286, -14.351], [0.017, 5.017, -14.352], [-13.058, 1.958, -14.326], [-2.228, 1.736, -12.048], [-10.824, 1.742, -12.048], [-6.528, 1.414, -12.044], [-8.808, 6.078, -11.928], [-4.247, 6.071, -11.93], [-13.062, 0.136, -11.923], [-6.532, 3.024, -9.841], [0.005, 4.684, -9.816], [-2.161, 3.12, -9.785], [-10.903, 3.124, -9.783], [-8.705, 4.576, -9.761], [-4.356, 4.575, -9.759], [-10.896, 1.547, -7.644], [-2.17, 1.547, -7.643], [-6.534, 1.54, -7.64], [-8.709, 6.163, -7.602], [-4.36, 6.164, -7.601], [0.004, 6.174, -7.596], [-8.716, 4.62, -5.448], [-10.896, 3.076, -5.448], [-4.358, 4.62, -5.448], [-6.537, 3.076, -5.448], [0.0, 4.62, -5.448], [-2.179, 3.076, -5.448], [-8.716, 0.0, -3.269], [-10.896, 1.532, -3.269], [-4.358, 0.0, -3.269], [-6.537, 1.532, -3.269], [0.0, 0.0, -3.269], [-2.179, 1.532, -3.269], [-8.716, 4.62, -1.09], [-10.896, 3.076, -1.09], [-4.358, 4.62, -1.09], [-6.537, 3.076, -1.09], [0.0, 4.62, -1.09], [-2.179, 3.076, -1.09], [-8.716, 0.0, 1.09], [-10.896, 1.532, 1.09], [-4.358, 0.0, 1.09], [-6.537, 1.532, 1.09], [0.0, 0.0, 1.09], [-2.179, 1.532, 1.09], [-8.716, 4.62, 3.269], [-10.896, 3.076, 3.269], [-4.358, 4.62, 3.269], [-6.537, 3.076, 3.269], [0.0, 4.62, 3.269], [-2.179, 3.076, 3.269], [-8.716, 0.0, 5.448], [-10.896, 1.532, 5.448], [-4.358, 0.0, 5.448], [-6.537, 1.532, 5.448], [0.0, 0.0, 5.448], [-2.179, 1.532, 5.448], [-8.711, 4.543, 7.588], [-4.372, 4.545, 7.589], [-10.912, 3.102, 7.594], [-2.175, 3.101, 7.595], [-0.006, 4.652, 7.641], [-6.542, 2.972, 7.694], [-4.243, 6.087, 9.72], [-8.834, 6.084, 9.72], [-13.074, 0.101, 9.74], [-6.539, 1.349, 9.858], [-10.865, 1.72, 9.863], [-2.209, 1.72, 9.863], [-13.077, 1.905, 12.159], [-13.08, 4.967, 12.172], [-3.476, 5.04, 12.18], [-9.605, 5.043, 12.181], [-6.543, 2.004, 12.488], [-3.245, 1.98, 12.514], [-9.833, 1.98, 12.517], [-6.54, 5.086, 12.659], [-11.452, 0.398, 13.808], [-1.63, 0.4, 13.807], [-11.445, 3.509, 13.839], [-1.64, 3.51, 13.84], [-4.913, 3.509, 13.857], [-8.174, 3.51, 13.859], [-4.901, 0.442, 13.886], [-8.183, 0.442, 13.889], [-13.08, 1.966, 15.437], [-13.08, 5.04, 15.452], [-3.277, 5.046, 15.458], [-9.808, 5.046, 15.46], [-9.815, 1.969, 15.468], [-3.271, 1.969, 15.468], [-6.542, 1.973, 15.483], [-6.541, 5.052, 15.521], [-11.449, 0.426, 17.107], [-1.642, 0.426, 17.106], [-11.448, 3.506, 17.111], [-8.184, 3.509, 17.121], [-1.643, 3.506, 17.111], [-4.906, 3.509, 17.122], [-8.184, 0.433, 17.135], [-4.906, 0.433, 17.135], [-0.009, 1.967, 18.734], [-9.819, 1.969, 18.748], [-6.546, 1.97, 18.757], [-3.274, 1.969, 18.748], [-0.009, 5.043, 18.738], [-9.82, 5.045, 18.744], [-6.546, 5.046, 18.765], [-3.273, 5.045, 18.744], [-1.642, 3.506, 20.379], [-11.454, 3.506, 20.38], [-8.185, 3.508, 20.386], [-4.911, 3.508, 20.386], [-1.642, 0.43, 20.379], [-11.454, 0.43, 20.379], [-8.184, 0.432, 20.386], [-4.912, 0.432, 20.386], [-0.011, 1.967, 22.016], [-9.819, 1.97, 22.011], [-6.548, 1.972, 22.011], [-3.278, 1.97, 22.011], [-0.011, 5.044, 22.011], [-9.82, 5.046, 22.015], [-6.548, 5.049, 22.02], [-3.276, 5.046, 22.015]]}, "structure_relaxed_in_r2scan": {"lattice_angstrom": [[0.0, 6.152, 0.0], [-13.075, 0.0, 0.0], [-0.028, -0.065, 42.93]], "species": ["Ru", "Ru", "Ru", "Ru", "Ru", "Ru", "Ru", "Ru", "Hf", "Hf", "Hf", "Hf", "Hf", "Hf", "Hf", "Hf", "Ru", "Ru", "Ru", "Ru", "Ru", "Ru", "Ru", "Ru", "Al", "Al", "Al", "Sb", "Sb", "Hf", "Sb", "Hf", "Sb", "Sb", "Sb", "Ga", "Ga", "Ga", "Al", "Sb", "Al", "Al", "Sb", "Sb", "Sb", "Sb", "Sb", "Ga", "Ga", "Ga", "Sb", "Al", "Sb", "Al", "Sb", "Al", "Ga", "Sb", "Ga", "Sb", "Ga", "Sb", "Sb", "Al", "Sb", "Al", "Sb", "Al", "Ga", "Sb", "Ga", "Sb", "Ga", "Sb", "Sb", "Al", "Sb", "Al", "Sb", "Al", "Ga", "Sb", "Ga", "Sb", "Ga", "Sb", "Sb", "Sb", "Al", "Al", "Sb", "Al", "Ga", "Ga", "Ga", "Sb", "Sb", "Sb", "Hf", "Sb", "Sb", "Sb", "Al", "Al", "Al", "Al", "Ru", "Ru", "Ru", "Ru", "Ru", "Ru", "Ru", "Ru", "Hf", "Hf", "Hf", "Hf", "Hf", "Hf", "Hf", "Hf", "Ru", "Ru", "Ru", "Ru", "Ru", "Ru", "Ru", "Ru", "Hf", "Hf", "Hf", "Hf", "Hf", "Hf", "Hf", "Hf", "Ru", "Ru", "Ru", "Ru", "Ru", "Ru", "Ru", "Ru", "Hf", "Hf", "Hf", "Hf", "Hf", "Hf", "Hf", "Hf"], "cartesian_positions_angstrom": [[-1.621, 3.569, -19.294], [-4.882, 0.504, -19.287], [-11.416, 3.569, -19.293], [-8.155, 0.504, -19.287], [-1.626, 0.487, -19.296], [-4.882, 3.578, -19.285], [-8.155, 3.578, -19.285], [-11.411, 0.487, -19.295], [-6.519, 2.048, -17.653], [-3.245, 2.037, -17.66], [-9.792, 2.038, -17.659], [0.019, 5.099, -17.656], [-9.781, 5.112, -17.641], [-3.256, 5.111, -17.642], [-6.518, 5.121, -17.638], [0.019, 2.015, -17.662], [-1.583, 3.556, -16.051], [-11.453, 3.558, -16.048], [-8.124, 0.511, -15.98], [-4.914, 0.511, -15.979], [-4.903, 3.6, -15.983], [-8.134, 3.601, -15.984], [-1.595, 0.457, -15.985], [-11.442, 0.456, -15.982], [-9.816, 2.053, -14.708], [-3.222, 2.052, -14.707], [-6.52, 2.148, -14.664], [-9.688, 5.059, -14.367], [-3.348, 5.056, -14.366], [-6.515, 5.308, -14.3], [0.017, 5.022, -14.378], [-13.057, 1.939, -14.33], [-2.265, 1.739, -12.06], [-10.796, 1.746, -12.061], [-6.532, 1.439, -12.042], [-8.812, 6.072, -11.94], [-4.256, 6.064, -11.947], [-13.067, 0.151, -11.909], [-6.531, 3.016, -9.822], [0.005, 4.692, -9.802], [-2.176, 3.13, -9.799], [-10.889, 3.131, -9.796], [-8.691, 4.592, -9.751], [-4.372, 4.592, -9.752], [-10.898, 1.544, -7.642], [-2.17, 1.545, -7.643], [-6.534, 1.524, -7.621], [-8.711, 6.162, -7.607], [-4.357, 6.162, -7.608], [0.003, 6.174, -7.598], [-8.716, 4.62, -5.448], [-10.896, 3.076, -5.448], [-4.358, 4.62, -5.448], [-6.537, 3.076, -5.448], [0.0, 4.62, -5.448], [-2.179, 3.076, -5.448], [-8.716, 0.0, -3.269], [-10.896, 1.532, -3.269], [-4.358, 0.0, -3.269], [-6.537, 1.532, -3.269], [0.0, 0.0, -3.269], [-2.179, 1.532, -3.269], [-8.716, 4.62, -1.09], [-10.896, 3.076, -1.09], [-4.358, 4.62, -1.09], [-6.537, 3.076, -1.09], [0.0, 4.62, -1.09], [-2.179, 3.076, -1.09], [-8.716, 0.0, 1.09], [-10.896, 1.532, 1.09], [-4.358, 0.0, 1.09], [-6.537, 1.532, 1.09], [0.0, 0.0, 1.09], [-2.179, 1.532, 1.09], [-8.716, 4.62, 3.269], [-10.896, 3.076, 3.269], [-4.358, 4.62, 3.269], [-6.537, 3.076, 3.269], [0.0, 4.62, 3.269], [-2.179, 3.076, 3.269], [-8.716, 0.0, 5.448], [-10.896, 1.532, 5.448], [-4.358, 0.0, 5.448], [-6.537, 1.532, 5.448], [0.0, 0.0, 5.448], [-2.179, 1.532, 5.448], [-8.701, 4.567, 7.587], [-4.38, 4.567, 7.587], [-10.899, 3.113, 7.6], [-2.183, 3.113, 7.6], [-0.004, 4.66, 7.625], [-6.541, 2.976, 7.698], [-4.218, 6.11, 9.725], [-8.866, 6.109, 9.726], [-13.079, 0.11, 9.724], [-6.542, 1.358, 9.867], [-10.862, 1.749, 9.876], [-2.222, 1.748, 9.876], [-13.082, 1.905, 12.144], [-13.082, 4.976, 12.189], [-3.424, 5.035, 12.182], [-9.665, 5.036, 12.182], [-6.546, 2.008, 12.497], [-3.235, 1.992, 12.53], [-9.854, 1.992, 12.53], [-6.545, 5.066, 12.665], [-11.47, 0.398, 13.791], [-1.62, 0.398, 13.792], [-11.479, 3.513, 13.852], [-1.611, 3.513, 13.852], [-4.891, 3.521, 13.834], [-8.199, 3.521, 13.834], [-4.889, 0.442, 13.846], [-8.202, 0.442, 13.847], [-13.083, 1.957, 15.478], [-13.083, 5.04, 15.478], [-3.275, 5.045, 15.474], [-9.817, 5.045, 15.474], [-9.824, 1.97, 15.491], [-3.268, 1.97, 15.49], [-6.546, 1.976, 15.479], [-6.546, 5.049, 15.532], [-11.443, 0.424, 17.125], [-1.65, 0.424, 17.125], [-11.449, 3.506, 17.124], [-8.184, 3.508, 17.133], [-1.644, 3.506, 17.124], [-4.909, 3.508, 17.133], [-8.181, 0.436, 17.132], [-4.912, 0.436, 17.132], [-0.01, 1.966, 18.746], [-9.816, 1.969, 18.751], [-6.547, 1.972, 18.752], [-3.277, 1.969, 18.751], [-0.009, 5.043, 18.746], [-9.815, 5.047, 18.75], [-6.547, 5.05, 18.763], [-3.278, 5.047, 18.75], [-1.642, 3.507, 20.382], [-11.452, 3.507, 20.382], [-8.182, 3.512, 20.386], [-4.912, 3.512, 20.386], [-1.64, 0.431, 20.382], [-11.454, 0.431, 20.382], [-8.182, 0.435, 20.385], [-4.912, 0.435, 20.385], [-0.01, 1.964, 22.008], [-9.814, 1.97, 22.009], [-6.547, 1.974, 22.012], [-3.28, 1.97, 22.008], [-0.01, 5.042, 22.011], [-9.813, 5.047, 22.013], [-6.547, 5.052, 22.02], [-3.282, 5.047, 22.013]]}}], "notes_on_the_results": {"notes": ["at electron barriers under 0.15 eV the Fermi level is inside r²SCAN's own conduction band, whose electrons may hold the barrier up", "the search could add or remove atoms at the chemical potentials given, as if from a reservoir, and the interface energy includes what that gained; had the two crystals been their only source, with pure elements left over or the alloy's proportions shifted, the same cells would give 1.15 J/m², or less if those elements reacted in turn"]}, "run_times": ["structure search with the learned potential PET-MAD, 3 runs (101 to 154 atoms): 558 to 853 s each on 16 vCPUs (AMD EPYC).", "r²SCAN relaxation in our DFT code (154 atoms): 245 s on 16 vCPUs (AMD EPYC).", "r²SCAN single point in our DFT code (154 atoms): 1,085 s on 16 vCPUs (AMD EPYC)."]}